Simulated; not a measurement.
{"formula": "Sr2GaTaO6", "space_group": "I4/m", "property": "point defect", "of": {"defect": "Ga vacancy"}, "method": {"name": "HSE06 supercell at one k-point, with the atoms held where r²SCAN left them after a search in PBEsol, and corrected for its size", "program": "VASP 6.6.1, with our DFT code for the band gap and the permittivities, and pydefect 0.10.1 for the correction", "known_error": "This sort of defect wasn't checked systematically, but donors' levels deeper than 0.1 eV were 0.3 eV from measured ones on average, and anion vacancies' 0.5 eV."}, "notes": ["Charges from +3 to −3 were calculated, in a supercell of 60 atoms whose images lie 9.6 Å apart. There, at one mean-value k-point, away from Γ, VASP relaxed 42 defect structures with PBEsol, and then, with r²SCAN, the best at each charge that the defect held. A relaxation stops, often at its first step in the second functional, once it is predicted to gain under 4 meV more in the first or 8 meV in the second, and that gain is counted. One that runs out of steps may have up to 50 meV left. The size correction (after Kumagai and Oba) uses a static permittivity of 25 to 27 by axis.", "Only the nearest neighbours are listed, so longer bonds may be left out.", "In such a compound of Ta, HSE06's gap may be too wide as well as too narrow, and the levels' depths err with it.", "The remaining notes are on the crystal's structure and ground state.", "In a wide-gap oxide of Ti, V, Nb, Ta, Mo or W, the gap in r²SCAN is typically 0 to 15% below the measured edge of absorption, by our tests.", "With spin–orbit coupling a gap in r²SCAN is usually too narrow, so it needn't be nearer the real one than the gap without."], "caution": "Some of these results are doubtful; see the notes after them.", "values": {"host_band_gap_eV": 5.66, "stable_charges": null, "transition_levels": [{"charges": "+3/+1", "above_valence_band_eV": null, "below_conduction_band_eV": null}, {"charges": "+1/-3", "above_valence_band_eV": 1.25, "below_conduction_band_eV": 4.41}]}, "structure": {"cell": {"a": 5.561, "c": 7.927}, "sites": [["Sr", "4d", 0, 0.5, 0.25], ["Ga", "2a", 0, 0, 0], ["Ta", "2b", 0, 0, 0.5], ["O", "4e", 0, 0, 0.2503], ["O", "8h", 0.2222, 0.2777, 0]], "relaxed_in": "r²SCAN", "starting_structure": "a measured one from the Crystallography Open Database"}, "ground_state": {"method": "r²SCAN", "program": "our DFT code", "energy_above_hull_meV_per_atom": 0, "magnetic_order": "none"}, "notes_on_the_results": {"notes": ["VASP then ran HSE06 on six of the defect's structures and on the perfect cell, with the atoms held. Those are the states that were stable in r²SCAN or might become so, and the hybrid hasn't tested any other charge. The valence-band top is the perfect cell's highest level, moved by r²SCAN's step from its k-point to the true top, and the gap of 5.7 eV is HSE06's by our DFT code. These values leave out spin–orbit coupling, which narrows the ground state's gap by 0.11 eV.", "A hybrid can put a charge's structures and spins in another order than r²SCAN does, and tends to favour bonds between anions. So any other one that r²SCAN had relaxed was to be repeated too, if by r²SCAN's differences of energy it would come within 0.2 eV of being stable in HSE06, within 0.5 eV at a charge that HSE06 hadn't yet run, or within 0.8 eV where it has more such bonds than r²SCAN's choice. One such state at a charge of +2 was left out, since r²SCAN holds its carriers only loosely. It may be stable all the same. No other came so near.", "As the Fermi level rises through the gap, the defect's charge seems to go from +3 to +1, then −3. (+3/+1) isn't settled: at a charge of +2, its electron might trap itself in so polar a crystal, and no distortion that would trap it was calculated. Whatever that state's energy, the charges +3 and +1 cross 0.64 eV above the valence-band top and 5.02 eV below the conduction-band bottom. The charge of +1 may not be stable at all, since the state at a charge of +2 may lie lower. (+1/−3) lies 1.25 eV above the valence-band top and 4.41 eV below the conduction-band bottom. It takes more than one electron at once (negative U), and there the charge 0 lies 0.23 eV higher, −1 lies 0.80 eV higher and −2 lies 0.41 eV higher.", "At a charge of −3, its 6 nearest O (at first 1.98 Å away) move about 0.15 Å outwards. At a charge of +1, one O atom nearby moves 1.7 Å, and then has 2 O at 1.43 to 1.49 Å. At a charge of +3, one O atom nearby moves 1.9 Å, into the empty site, and then has 2 O at 1.41 to 1.51 Å, while one other O atom moves 1.4 Å, and 4 atoms have between them formed 3 O–O bonds of 1.41 to 1.51 Å.", "At a charge of 0, HSE06 leaves a force of 2.1 eV/Å, net of any in the perfect cell, on an atom of a localised state that misses being stable by 0.23 eV, so that state might gain up to some tenths of an eV by relaxing.", "Where this defect's charge is +3 or +1, an atom has left its site, or a carrier lies some way off, so the defect has no clear centre. The size correction's point charge is then put at whichever of several places, among the defect's parts, makes the correction largest. One point charge describes so extended a defect only roughly, so those energies and their levels are less sure.", "At a charge of +3 at least one starting structure didn't settle, or rearranged the whole cell, and is left out. At a charge of −1 or above, the vacancy's holes can bond the anions around it in many ways. So further starting structures brought those anions together, or moved one towards the empty site. The most promising new structures, if any, were also relaxed in r²SCAN, and count where it finds them clearly lower. A still lower one isn't ruled out.", "The study in r²SCAN has these doubts, which the hybrid hasn't tested. With the Fermi level at the valence-band top, Ta on Ga's site and a distant vacancy of Ta together may cost less, so there this vacancy may turn into such a pair."]}, "run_times": {"this_property": ["Our DFT code, HSE06 single point with band energies (10 atoms, 4×4×4 k-mesh, bands at 3 k-points): 24 s on 16 vCPUs (AMD EPYC).", "Our DFT code, r²SCAN single point with band energies (10 atoms, 6×6×6 k-mesh, bands at 4 k-points): 11 s on 4 vCPUs (AMD EPYC).", "Our DFT code, r²SCAN DFPT Γ-point phonons, permittivity and Born charges with their ground state (10 atoms, 4×4×4 k-mesh, further k-points of its own for the field's response): 21 s on 16 vCPUs (Intel Xeon).", "pydefect, finite-size charge corrections, 60 runs: 2 to 4 s each on 4 vCPUs, summing to 2.4 min.", "Its runs, timed or not, include those on the perfect crystal, and the semilocal search for the defect's structures."]}}